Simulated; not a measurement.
{"material": "amorphous SiO₂/largely crystalline HfO₂ with an oxide layer of 50% Ba and 50% Sc", "family": "dipole layers between amorphous silica and largely crystalline hafnia", "design": {"dopant": "Sc", "codopant": "Ba", "share": 50}, "added_cations_1e14_per_cm2": {"Ba": 3.63, "Sc": 3.63}, "method": "Learned potentials made this structure. NEP89 quenched the two films, and PET-MAD relaxed them, and then, with every mass set to 25 u, melted the middle of the stack at 5000 K, held it at 3200 K for 4.5 ps, cooled it to 1400 K in 9 ps and then to 100 K, and relaxed it. r²SCAN at 500 eV (PAW, Γ point, dipole correction) then relaxed it for up to 12 steps, towards 0.12 eV/Å. Atoms tagged 0 stayed where the potentials put them, and those tagged 2 moved as one body. The undoped stacks' and crystalline oxides' values were calculated beforehand in the DFT code, with the same PAW files. A threshold shift is the vacuum step of a blank, which is the same stack with a layer of HfO₂, less this stack's.", "check_against_measurements": "This method missed its check: for six elements, differences between mean shifts were 0.32 V off, where 0.25 was allowed and predicting no change gives 0.44. That supports a large change's direction, and not its size. The other quantities are unchecked. No measured shift was compared for Ba. Measured with Sc alone, in other stacks: −0.05 V for a whole film of its oxide, with fixed charge taken out (Adachi et al., ECS Transactions 11(4), 157, 2007).", "limits": "There is no silicon channel, gate metal or fixed charge, and the layer was put at the interface by hand. The potentials have no explicit long-range electrostatics. PET-MAD's energies favour large dipoles more than r²SCAN's do, so it probably exaggerates differences between layers. The slab's free faces can set its gap. The melt's height is fixed by an assumed volume for each oxide, which the added thickness mostly repeats.", "note": "This is one small glass. Its step scatters from glass to glass by 0.6 to 1.2 V, depending on the layer, so only the mean of many is a prediction. A state's shares are as the DFT code divides it among the atoms, and another division would give other shares.", "zero_of_the_shifts": "The blank only adds HfO₂ to HfO₂, which should shift nothing, yet its vacuum step lies 0.26 ± 0.05 V from that of the stack with no layer, for an unknown cause. So the zero of these shifts is unsure by about that much, and those from the blank were mostly more negative than the measured ones.", "threshold_shift_of_all_cells_V": {"mean": -0.88, "standard_error": 0.081, "cells": 128, "mean_from_the_stack_with_no_layer": -0.615}, "r2SCAN": {"vacuum_step_hafnia_less_silica_eV": 0.117, "slab_gap_eV": 3.267, "highest_filled_state_shares": {"O": 0.94, "Si": 0.0, "Hf": 0.06, "Ba": 0.0, "Sc": 0.0}, "lowest_empty_state_shares": {"O": 0.59, "Si": 0.36, "Hf": 0.0, "Ba": 0.01, "Sc": 0.03}, "threshold_shift_V": -1.661, "largest_force_left_eV_per_angstrom": 0.108, "dopants": {"Ba": {"effective_coordination_number": 5.45, "oxygen_bond_angstrom": 2.667, "share_of_its_oxygens_on_Si": 0.76, "share_of_its_oxygens_on_Hf": 0.41}, "Sc": {"effective_coordination_number": 4.72, "oxygen_bond_angstrom": 2.074, "share_of_its_oxygens_on_Si": 0.47, "share_of_its_oxygens_on_Hf": 0.63}}, "Si_O_Si_bridges": 39, "oxygens_on_one_Si": 17, "O_O_bonds": 0}, "structure_from_the_learned_potentials": {"cell_angstrom": [10.5, 10.5, 29.0], "elements": "O Si Si Si O O O Si O O O O O O O Si O O Si Si O O Si O O Si O O Si O Si O Si O Si O O O Si O O O O O Si Si O O O Si O O O O Si O O Si O O O O O Si O Si O Si Si Si O O O O O Hf O Hf O O Hf Hf Hf Hf Hf O O O Hf O O O O Hf O Hf O O O O O O O O O O O O O Hf O Hf Hf O Hf Hf O O O O Hf Hf O O O Hf O O Hf O Hf Hf Hf O O O Hf O O O O Hf O O Ba Sc O O Ba O O Ba Ba O Sc O O O O Sc Sc O", "tags": "111010100110101011000100100011101000011111101111011010101000010100111010111121111111212121222221221212221222122122211111211122211122221122122121111111111111111111", "positions_angstrom": [[3.083, 5.152, 17.911], [5.674, 9.796, 9.871], [9.822, 4.523, 14.168], [6.634, 8.382, 7.37], [4.724, 1.858, 15.787], [3.826, 2.789, 8.685], [4.505, 8.7, 10.072], [9.465, 2.589, 8.138], [0.504, 2.255, 7.674], [6.312, 6.73, 14.461], [0.239, 8.354, 10.716], [0.215, 10.23, 7.631], [2.928, 7.044, 11.681], [9.564, 5.928, 5.95], [6.544, 10.145, 11.273], [0.152, 10.073, 5.996], [1.228, 2.886, 11.587], [4.639, 5.021, 15.328], [8.408, 1.641, 5.701], [4.251, 2.934, 7.145], [5.741, 6.997, 7.372], [2.894, 10.49, 14.979], [5.97, 5.375, 7.293], [7.142, 5.053, 6.229], [4.816, 0.657, 9.628], [5.689, 0.572, 5.963], [8.088, 7.968, 6.827], [10.138, 7.206, 8.261], [0.305, 1.905, 10.76], [9.979, 3.129, 14.898], [5.901, 4.886, 10.302], [8.391, 1.663, 7.336], [5.1, 2.281, 9.72], [6.766, 9.087, 8.812], [2.854, 0.858, 6.009], [1.548, 0.157, 5.336], [4.211, 0.313, 5.293], [1.235, 0.926, 9.838], [10.084, 7.288, 9.849], [5.08, 9.739, 15.74], [5.16, 6.274, 10.598], [5.144, 8.286, 12.47], [4.867, 3.657, 10.72], [4.683, 4.481, 6.846], [7.925, 6.693, 14.553], [5.961, 9.638, 12.763], [6.808, 5.436, 18.233], [9.53, 2.484, 9.777], [3.076, 2.492, 6.084], [4.346, 7.548, 11.223], [9.286, 6.075, 10.512], [6.43, 4.784, 8.728], [9.177, 4.253, 12.608], [9.149, 4.119, 7.741], [4.898, 6.602, 15.242], [2.651, 0.53, 7.619], [8.405, 6.775, 12.935], [9.586, 7.378, 6.727], [9.504, 0.503, 5.302], [8.792, 3.213, 5.302], [6.974, 1.133, 5.112], [6.708, 2.205, 10.002], [6.045, 9.573, 6.457], [4.44, 0.502, 14.942], [5.433, 1.809, 7.0], [8.686, 4.574, 6.247], [9.846, 1.013, 11.704], [8.352, 10.38, 14.254], [8.513, 5.528, 11.872], [1.196, 0.878, 8.253], [5.066, 0.357, 13.41], [10.424, 8.464, 5.83], [8.107, 10.433, 15.88], [8.512, 10.333, 19.809], [1.499, 5.07, 20.003], [8.49, 6.514, 18.689], [10.197, 1.198, 22.073], [3.211, 3.929, 19.753], [4.919, 7.839, 20.136], [8.415, 2.686, 20.143], [4.931, 1.262, 18.516], [1.412, 6.449, 18.583], [10.16, 9.284, 19.722], [6.788, 9.377, 19.787], [6.697, 4.977, 23.461], [1.439, 7.766, 20.171], [4.948, 8.929, 23.826], [4.86, 2.505, 20.223], [4.948, 7.561, 22.355], [3.016, 7.821, 18.159], [3.192, 3.727, 21.875], [6.697, 6.445, 22.067], [10.2, 3.726, 21.878], [10.196, 4.976, 23.464], [3.195, 1.197, 22.07], [10.146, 3.847, 19.753], [4.944, 3.68, 23.826], [1.449, 8.926, 23.827], [2.418, 3.318, 15.033], [10.196, 6.445, 22.071], [1.507, 2.519, 20.229], [1.449, 3.679, 23.838], [1.446, 0.868, 23.888], [8.447, 0.872, 23.887], [1.307, 8.403, 15.936], [8.443, 6.124, 23.885], [6.704, 3.724, 21.878], [4.948, 0.87, 23.88], [4.89, 5.043, 19.929], [4.947, 2.311, 22.354], [6.704, 8.974, 21.872], [1.436, 1.273, 18.542], [1.446, 7.56, 22.352], [1.446, 6.122, 23.885], [8.447, 7.563, 22.353], [3.214, 8.769, 16.29], [6.155, 2.829, 18.091], [10.123, 7.894, 18.168], [4.902, 10.375, 20.025], [1.46, 10.34, 19.984], [10.197, 10.223, 23.458], [3.215, 9.165, 19.753], [3.219, 10.425, 17.973], [3.166, 2.52, 18.129], [3.198, 6.446, 22.07], [6.699, 10.226, 23.457], [10.199, 8.975, 21.871], [0.034, 2.648, 18.171], [6.7, 3.932, 19.732], [8.532, 7.816, 20.265], [1.446, 2.313, 22.362], [8.449, 2.315, 22.359], [3.196, 10.222, 23.457], [8.452, 3.68, 23.836], [7.929, 1.229, 13.461], [8.473, 5.128, 20.099], [3.196, 4.975, 23.462], [6.7, 1.197, 22.067], [6.995, 8.003, 18.297], [4.948, 6.122, 23.888], [8.45, 8.929, 23.828], [3.688, 3.605, 16.337], [3.196, 8.974, 21.87], [5.105, 7.389, 16.666], [2.771, 4.611, 12.721], [6.742, 9.039, 16.583], [7.24, 9.285, 13.687], [3.579, 7.405, 14.734], [1.077, 7.945, 13.25], [7.153, 4.872, 11.313], [9.889, 9.849, 14.273], [8.368, 2.368, 16.786], [0.981, 1.47, 13.907], [8.56, 5.261, 14.992], [10.043, 9.095, 16.374], [0.068, 10.446, 17.775], [6.412, 10.483, 18.008], [8.393, 7.763, 15.695], [0.555, 5.51, 13.875], [5.079, 6.543, 18.578], [7.992, 1.674, 11.509], [10.181, 5.372, 18.22]]}, "structure_after_r2SCAN": {"cell_angstrom": [10.5, 10.5, 29.0], "elements": "O Si Si Si O O O Si O O O O O O O Si O O Si Si O O Si O O Si O O Si O Si O Si O Si O O O Si O O O O O Si Si O O O Si O O O O Si O O Si O O O O O Si O Si O Si Si Si O O O O O Hf O Hf O O Hf Hf Hf Hf Hf O O O Hf O O O O Hf O Hf O O O O O O O O O O O O O Hf O Hf Hf O Hf Hf O O O O Hf Hf O O O Hf O O Hf O Hf Hf Hf O O O Hf O O O O Hf O O Ba Sc O O Ba O O Ba Ba O Sc O O O O Sc Sc O", "tags": "111010100110101011000100100011101000011111101111011010101000010100111010111121111111212121222221221212221222122122211111211122211122221122122121111111111111111111", "positions_angstrom": [[2.952, 4.551, 17.717], [5.586, 9.71, 9.834], [9.65, 4.017, 14.006], [6.634, 8.382, 7.37], [4.528, 1.225, 15.824], [3.826, 2.789, 8.685], [4.388, 8.625, 9.927], [9.465, 2.589, 8.138], [0.504, 2.255, 7.674], [6.182, 6.226, 14.23], [-0.148, 8.33, 10.763], [0.215, 10.23, 7.631], [2.653, 6.95, 11.373], [9.564, 5.928, 5.95], [6.372, 9.933, 11.258], [0.152, 10.073, 5.996], [1.158, 2.739, 11.644], [4.631, 4.421, 15.202], [8.408, 1.641, 5.701], [4.251, 2.934, 7.145], [5.741, 6.997, 7.372], [2.709, 9.918, 14.854], [5.97, 5.375, 7.293], [7.142, 5.053, 6.229], [4.776, 0.607, 9.585], [5.689, 0.572, 5.963], [8.088, 7.968, 6.827], [10.138, 7.206, 8.261], [0.232, 1.833, 10.749], [9.828, 2.609, 14.681], [5.791, 4.844, 10.254], [8.391, 1.663, 7.336], [5.093, 2.211, 9.739], [6.766, 9.087, 8.812], [2.854, 0.858, 6.009], [1.548, 0.157, 5.336], [4.211, 0.313, 5.293], [1.194, 0.876, 9.835], [9.986, 7.176, 9.847], [4.905, 9.125, 15.529], [4.947, 6.176, 10.432], [4.883, 8.057, 12.356], [4.836, 3.577, 10.728], [4.683, 4.481, 6.846], [7.792, 6.187, 14.422], [5.787, 9.349, 12.68], [6.617, 4.836, 18.048], [9.54, 2.503, 9.758], [3.076, 2.492, 6.084], [4.11, 7.441, 11.036], [9.418, 5.809, 10.486], [6.43, 4.784, 8.728], [8.925, 3.8, 12.41], [9.149, 4.119, 7.741], [4.795, 6.016, 15.068], [2.651, 0.53, 7.619], [8.452, 6.416, 12.898], [9.586, 7.378, 6.727], [9.504, 0.503, 5.302], [8.792, 3.213, 5.302], [6.974, 1.133, 5.112], [6.689, 2.125, 10.078], [6.045, 9.573, 6.457], [4.244, -0.05, 14.874], [5.433, 1.809, 7.0], [8.686, 4.574, 6.247], [9.735, 0.919, 11.633], [8.208, 9.937, 14.153], [8.508, 5.252, 11.755], [1.196, 0.878, 8.253], [4.898, 0.049, 13.366], [10.424, 8.464, 5.83], [7.976, 9.891, 15.775], [8.335, 9.695, 19.646], [1.32, 4.436, 19.787], [8.306, 5.905, 18.495], [10.011, 0.541, 21.878], [3.033, 3.3, 19.595], [4.734, 7.208, 19.942], [8.225, 2.057, 19.919], [4.746, 0.656, 18.311], [1.22, 5.829, 18.39], [9.984, 8.653, 19.554], [6.604, 8.761, 19.609], [6.511, 4.32, 23.267], [1.249, 7.12, 19.972], [4.762, 8.272, 23.631], [4.68, 1.874, 20.029], [4.762, 6.904, 22.161], [2.842, 7.195, 17.964], [3.007, 3.069, 21.681], [6.511, 5.788, 21.872], [10.014, 3.069, 21.684], [10.01, 4.318, 23.27], [3.009, 0.54, 21.876], [9.957, 3.216, 19.557], [4.758, 3.022, 23.632], [1.264, 8.268, 23.633], [2.352, 2.843, 14.885], [10.01, 5.788, 21.877], [1.311, 1.886, 20.047], [1.263, 3.022, 23.644], [1.26, 0.211, 23.694], [8.261, 0.215, 23.692], [1.147, 7.819, 15.746], [8.257, 5.466, 23.69], [6.518, 3.067, 21.684], [4.762, 0.213, 23.686], [4.702, 4.424, 19.755], [4.762, 1.654, 22.16], [6.518, 8.317, 21.678], [1.264, 0.656, 18.384], [1.26, 6.903, 22.158], [1.26, 5.465, 23.691], [8.262, 6.905, 22.159], [3.044, 8.15, 16.125], [5.949, 2.253, 17.894], [9.948, 7.28, 17.969], [4.703, 9.751, 19.828], [1.294, 9.705, 19.815], [10.011, 9.565, 23.264], [3.041, 8.539, 19.575], [3.038, 9.792, 17.768], [2.967, 1.919, 17.967], [3.013, 5.789, 21.876], [6.513, 9.568, 23.263], [10.013, 8.318, 21.677], [-0.13, 2.03, 17.97], [6.519, 3.317, 19.551], [8.361, 7.177, 20.074], [1.26, 1.656, 22.167], [8.263, 1.658, 22.165], [3.01, 9.565, 23.263], [8.266, 3.023, 23.642], [7.805, 0.851, 13.465], [8.291, 4.502, 19.892], [3.01, 4.317, 23.268], [6.515, 0.539, 21.873], [6.833, 7.413, 18.11], [4.763, 5.465, 23.694], [8.264, 8.272, 23.634], [3.584, 3.065, 16.241], [3.01, 8.317, 21.676], [4.961, 6.81, 16.479], [2.717, 4.397, 12.751], [6.579, 8.475, 16.42], [7.063, 8.895, 13.564], [3.426, 6.718, 14.538], [0.857, 7.54, 13.116], [7.043, 4.93, 11.238], [9.738, 9.404, 14.112], [8.177, 1.848, 16.61], [0.934, 0.992, 13.768], [8.355, 4.711, 14.81], [9.883, 8.528, 16.237], [-0.1, 9.83, 17.633], [6.23, 9.887, 17.831], [8.226, 7.22, 15.583], [0.342, 5.034, 13.702], [4.878, 5.912, 18.397], [7.969, 1.739, 11.68], [9.994, 4.75, 18.018]]}, "run_times": ["melt and quench of 2 cells with the learned potential PET-MAD, 64 runs (162 atoms): 1,989 to 7,762 s each on 4 vCPUs (AMD EPYC, Intel Xeon).", "r²SCAN relaxation, 128 runs (162 atoms): 109 to 644 s each on 16 vCPUs (AMD EPYC, Intel Xeon).", "HSE06 single point, 4 runs (162 atoms): 524 to 730 s each on 16 vCPUs (AMD EPYC)."]}